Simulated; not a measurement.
{"formula": "AgVO3·H2O", "space_group": "Pnma", "property": "point defect", "of": {"defect": "interstitial V"}, "method": {"name": "r²SCAN+rVV10 supercell at one k-point, searched from several starting structures in PBEsol, corrected for its size, and set against HSE06's band edges", "program": "VASP 6.6.1, with our DFT code for the band edges and the permittivity, and pydefect 0.10.1 for the correction"}, "notes": ["Charges from +5 to −1 were calculated, in a supercell of 128 atoms whose images lie 9.9 Å apart. There, at one mean-value k-point, away from Γ, VASP relaxed 31 defect structures with PBEsol, and then, with r²SCAN+rVV10, the best at each charge that the defect held. A relaxation stops, often at its first step in the second functional, once it is predicted to gain under 4 meV more in the first or 8 meV in the second, and that gain is counted. One that runs out of steps may have up to 50 meV left. The size correction (after Kumagai and Oba) uses a static permittivity taken as 6.3 to 14.6 by axis. In our DFT code's perturbation theory with r²SCAN a polar vibration is too near zero in frequency to fix the permittivity, and that vibration is taken as real and very soft.", "Only its likeliest places were calculated, so a lower one may have been missed. Only the nearest neighbours are listed, so longer bonds may be left out.", "The remaining notes are on the crystal's structure and ground state.", "r²SCAN+rVV10 puts Cu's and Ag's filled d levels too high, so such a compound's gap is typically 0.8 to 1.5 eV too narrow, and can close."], "caution": "Some of these results are doubtful; see the notes after them.", "structure": {"cell": {"a": 6.565, "b": 3.69, "c": 15.382}, "sites": [["Ag", "4c", 0.0861, 0.25, 0.0941], ["V", "4c", 0.3804, 0.25, 0.9387], ["O", "4c", 0.0842, 0.25, 0.4685], ["O", "4c", 0.1243, 0.25, 0.9453], ["O", "4c", 0.1995, 0.25, 0.2282], ["O", "4c", 0.4513, 0.25, 0.8372], ["H", "8d", 0.1427, 0.0449, 0.2608]], "relaxed_in": "r²SCAN+rVV10", "starting_structure": "a measured one from the Crystallography Open Database"}, "values": {"stable_charges": null, "transition_levels": null, "formation_energy_with_fermi_level_at_valence_band_top_eV": null, "formation_energy_with_fermi_level_in_mid_gap_eV": null}, "ground_state": {"method": "r²SCAN+rVV10", "program": "our DFT code", "energy_above_hull_meV_per_atom": 57, "magnetic_order": "none"}, "notes_on_the_results": {"notes": ["The band edges are HSE06's, by our DFT code, 3.3 eV apart. Aligned by the mean electrostatic potential, HSE06's valence-band top lies 0.73 eV below r²SCAN+rVV10's, and its conduction-band bottom 0.57 eV above r²SCAN+rVV10's, whose gap is 2.04 eV with the supercell's settings. Unless it is said below, a deep level stays put while those edges move, so its depth changes by that edge's shift.", "The defect's levels aren't settled, since at a charge of +5, +4, +3, +2 and −1 the whole cell rearranged.", "The study goes on without counting those runs of the defect, so none of the numbers below is settled. That leaves no calculated state at a charge of +5, +4, +3 and −1, though one there may be stable. It may lie far lower, so any formation energy below may be far too high, and any charge beyond those that were calculated is a guess. As the Fermi level rises through the gap, the defect's charge goes from +2 to +1, then 0. (+2/+1) lies 1.42 eV above the valence-band top and 1.91 eV below the conduction-band bottom. (+1/0) lies 2.28 eV above the valence-band top and 1.06 eV below the conduction-band bottom.", "At a charge of +2, with three unpaired electrons and 83% of the atoms' spin on three V, it has 4 O at 1.74 to 1.92 Å, and one Ag atom has moved 1.8 Å away from it. At a charge of +1, with four unpaired electrons and 86% of the atoms' spin on four V, it has 4 O at 1.74 to 1.92 Å, and one Ag atom has moved 1.7 Å away from it. At a charge of 0, with five unpaired electrons and 85% of the atoms' spin on four V, it has 4 O at 1.78 to 2.01 Å, and one Ag atom has moved 1.7 Å away from it.", "Formation energy, not settled: 3.63 eV with the Fermi level in mid-gap (0.54 eV at the valence-band top and 4.24 eV at the conduction-band bottom), under the conditions of growth that favour the defect most, with a chemical potential, counted from the element at 0 K, of −6.02 eV for V, in equilibrium with elemental Ag, solid AgVO₃ from the Materials Project and solid Ag₂V₄O₁₁ from the Materials Project. Under the conditions that favour it least, it costs 0.10 eV more. These energies put the crystal 57 meV per atom above its competing phases of other formulas, so it is taken as level with them, which narrows the chemical potentials' range or fixes them.", "At a charge of +2 the defect can capture an electron from the conduction-band bottom, which frees 1.91 eV. Its luminescence isn't settled, since its levels aren't, so these numbers are only for information. The atoms then move, by 2.6 amu^½ Å in mass-weighted distance, and give 0.69 eV to phonons, so the emission peaks at 1.22 eV. Of that relaxation, 0.25 eV is the correction for the cell's size, mostly for the ions' polarisation beyond it. The motion and its forces are only those within the cell. By the forces that set off that motion, the phonons' mean energy is 87 meV, and so the Huang–Rhys factor is 7.9. That makes the band 0.57 eV wide at half its height in the cold, and 0.59 eV at 300 K. The two states' parabolas cross 0.55 eV up, which is the classical barrier to capture without light. Any error in HSE06's gap passes into these energies.", "At a charge of +5, +4, +3, +2, +1 and −1 at least one starting structure didn't settle, or rearranged the whole cell, and is left out. Where V has a partly filled d or f shell, its levels are less sure, since r²SCAN misplaces such a shell. The spin isn't settled, since with one unpaired electron the charge of 0 lies only about 0.07 eV higher than with five.", "These further numbers aren't settled. States at a charge of +5, +4, +3 and +2 aren't counted, since the whole cell rearranged. If they are counted, then by r²SCAN+rVV10's own states, at +5, +4, +3, +2, +1, 0 and −1, (+5/+2) lies 1.66 eV below the conduction-band bottom, (+2/0) lies 0.57 eV below the conduction-band bottom, the uncounted state at a charge of +4 misses being stable by 0.42 eV and the uncounted state at a charge of +3 misses being stable by 0.32 eV. The formation energy in mid-gap is then 2.03 eV, under the conditions of growth that favour the defect most.", "The remaining notes are on the crystal's structure and ground state.", "The crystal's relaxation moved far from the starting structure.", "Its volume ends 9% smaller and its cell's a ends 8% shorter than in the measured structure from which it began. The calculation leaves out thermal and zero-point expansion."], "on_the_method": {"known_error": "This sort of defect wasn't checked systematically, but donors' levels deeper than 0.1 eV were 0.4 eV from measured ones on average, and anion vacancies' 0.6 eV; formation energies were 0.5 eV off for Schottky and Frenkel pairs, nearly all in halides, and a like calculation of neutral oxygen vacancies was 0.8 eV off."}}, "run_times": {"this_property": ["Our DFT code, r²SCAN single point (32 atoms, 24 k-points): 12 s on 4 vCPUs (AMD EPYC).", "Our DFT code, r²SCAN single point (32 atoms, 108 k-points): 17 s on 16 vCPUs (AMD EPYC).", "Our DFT code, r²SCAN single point with band energies, 3 runs (32 atoms, 24 k-points): from 10 s (bands at 25 k-points) to 14 s (bands at 36 k-points) on 16 vCPUs (AMD EPYC), summing to 38 s.", "Our DFT code, HSE06 single point with band energies (32 atoms, 24 k-points, bands at 3 k-points): 2.7 min on 16 vCPUs (AMD EPYC).", "Our DFT code, r²SCAN single point with band energies (32 atoms, 64 k-points, bands at 4 k-points): 9 s on 16 vCPUs (AMD EPYC).", "Our DFT code, r²SCAN DFPT Γ-point phonons, permittivity and Born charges with their ground state (32 atoms, 40 k-points, further k-points of its own for the field's response): 76 s on 16 vCPUs (AMD EPYC).", "pydefect, finite-size charge corrections, 40 runs: 2 to 4 s each on 4 vCPUs, summing to 1.8 min.", "Its runs, timed or not, include those on the perfect crystal, and any on an element, but not those behind its hull of competing phases."]}}